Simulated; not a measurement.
{"series": "Added H atoms in amorphous InGaZnO₄ of low density (5.24 g/cm³)", "what_changes": "the site", "about": "These values are gathered from the members' own records, and the series may have further members that aren't given here. A pair of members is compared in the methods that have both. The methods disagree on it if two put it in opposite orders, each by more than any stated margin, and it's otherwise too close to tell if one is within that margin. Signs are counted likewise. A percentage is null where the mean size is within the margin. Agreement between methods doesn't show that they're right.", "quantities": [{"quantity": "the level (+1/−1) from the conduction edge, in eV", "methods_and_checks": ["Plane-wave PAW DFT, in periodic amorphous cells of about 72 metal atoms that a learned potential quenched and r²SCAN relaxed. r²SCAN found the structures, and the hybrids are single points there. DD-PBE0 has 1/ε∞ of exact exchange, and HISS is a double range-separated hybrid. \"HSE06, relaxed\" is no single point, but has each structure converged again in HSE06. At each charge DFT relaxed starting structures about the site, and for a full shell that stayed there a learned potential proposed more. The lowest form at the site was taken, which needn't be the lowest in the cell. Where hops were searched, it then settled, step by step, into any lower minimum that it reaches with its electrons kept, either over less than 0.2 eV or, if that minimum is no hop away, by a way no higher than its lowest hop. Values are for the settled form unless they say otherwise. H was searched throughout one sphere, of radius 3.5 Å about an O, so its forms lie at different places. At +1 it's a hydroxyl. At −1 it was searched as H⁻ on metal, and separately as a hydroxyl beside two electrons that metals trap within 4.2 Å of the H, and a level takes the lower of those in each method unless it says otherwise. That second search mostly began by drawing two metals together as the O between them made way. It had no learned potential, hops or settling, so how fast its form arises is unknown, and charge 0 wasn't started from it. A formation energy has the Fermi level at the conduction edge, counts O from ½O₂ and H from ½H₂ at rest, and has Kumagai and Oba's correction for a charge's images. A level (q/q′) is the Fermi level at which those charges tie. Levels are counted from the same method's conduction edge in the perfect cell, with its atoms at rest, so a negative one is in the gap and a positive one in the band. A site that has no such form, as one that traps nothing, has no value. From each method's conduction edge, 29 levels lay on average 0.57 eV higher in r²SCAN than in the RPA with G₀W₀'s edge, and 0.40 higher in HSE06 (19 and 14% of G₀W₀'s gap). DD-PBE0's and HISS's differed from the RPA's by 2 and 5% of it (root mean squares), though their gaps are 17% wider. In a larger sample r²SCAN's offset from the RPA was about 60% greater in Ga₂O₃ than in In-rich films, and HSE06's 35% (from seven and eight levels), so both probably understate a fall in levels with Ga. Shallow forms may ionise in a larger cell, and are commonest in films with little Ga. We found no measured thermodynamic level or formation energy of this defect in an amorphous film, so those and their trends with composition are unchecked. r²SCAN and HSE06 make H a shallow donor in crystalline ZnO, In₂O₃ and β-Ga₂O₃, as H or muonium is observed to be, while DD-PBE0 and HISS put its (+1/−1) level 0.3 eV under β-Ga₂O₃'s conduction edge. In dense amorphous InGaZnO₄ each method makes the lowest H⁺ stabler than the lowest H⁻ up to the conduction edge, in all eight cells, and in HSE06 no neutral atom was stable at any of 58 sites, as measured carriers and muons imply. A hydroxyl beside two trapped electrons, which was searched after that check, is stabler than the cell's lowest H⁺ at the edge in one of them in DD-PBE0 and HISS, and in none in r²SCAN or HSE06. With no bar set, H⁻'s filled level there (at the 50 or so sites where it stood out from the valence band) was on average 27% shallower in HSE06 than a measured state that grows with H but may be OH's, and 3 to 6% deeper in HISS and DD-PBE0. Five of hydrogen's harmonic wavenumbers in crystalline ZnO and In₂O₃ were 5.3% from measured ones in r²SCAN (root mean square, with the stretches' anharmonicity taken out), which just misses our bar of 5%. HSE06's gap of amorphous InGaZnO₄ is 21% under measured ones, and DD-PBE0's and HISS's are 8 to 9% over."], "members": [{"member": "cell 1, site 110", "HSE06": 0.35, "DD-PBE0": -0.1, "HISS": 0.15, "HSE06, relaxed": 0.33}, {"member": "cell 1, site 125", "r²SCAN": 0.13, "HSE06": -0.13, "DD-PBE0": -0.63, "HISS": -0.44}, {"member": "cell 1, site 128", "r²SCAN": 0.37, "HSE06": 0.09, "DD-PBE0": -0.44, "HISS": -0.32, "HSE06, relaxed": 0.06}, {"member": "cell 1, site 167", "r²SCAN": 0.35, "HSE06": 0.16, "DD-PBE0": -0.3, "HISS": -0.04, "HSE06, relaxed": 0.13}, {"member": "cell 2, site 101", "note": "Its trapped form is shallow in r²SCAN.", "r²SCAN": 0.68, "DD-PBE0": 0.0, "HISS": 0.21}, {"member": "cell 2, site 117", "HSE06": 0.51, "DD-PBE0": 0.03, "HISS": 0.23, "HSE06, relaxed": 0.45}, {"member": "cell 2, site 87", "r²SCAN": 0.82, "HSE06": 0.64, "DD-PBE0": 0.17, "HISS": 0.37, "HSE06, relaxed": 0.6}, {"member": "cell 2, site 98", "r²SCAN": 0.68, "HSE06": 0.41, "DD-PBE0": -0.09, "HISS": 0.09, "HSE06, relaxed": 0.34}, {"member": "cell 3, site 140", "r²SCAN": 0.7, "HSE06": 0.62, "DD-PBE0": 0.17, "HISS": 0.45, "HSE06, relaxed": 0.57}, {"member": "cell 3, site 144", "r²SCAN": 0.29, "HSE06": 0.05, "HISS": -0.26, "HSE06, relaxed": -0.01}, {"member": "cell 3, site 156", "r²SCAN": 0.52, "HSE06": 0.26, "HISS": -0.02}, {"member": "cell 3, site 79", "r²SCAN": 0.85, "HSE06": 0.67, "DD-PBE0": 0.17, "HISS": 0.43, "HSE06, relaxed": 0.63}, {"member": "cell 4, site 124", "r²SCAN": 0.66, "HSE06": 0.51, "DD-PBE0": 0.05, "HISS": 0.38, "HSE06, relaxed": 0.47}, {"member": "cell 4, site 157", "note": "Its trapped form is shallow in r²SCAN.", "r²SCAN": 0.73, "HSE06": 0.55, "DD-PBE0": 0.05, "HISS": 0.28, "HSE06, relaxed": 0.51}, {"member": "cell 4, site 93", "r²SCAN": 0.35, "HSE06": 0.13, "DD-PBE0": -0.36, "HISS": -0.15, "HSE06, relaxed": 0.1}, {"member": "cell 4, site 95", "note": "Its trapped form is shallow in r²SCAN.", "HSE06": 0.24, "DD-PBE0": -0.23, "HISS": 0.0, "HSE06, relaxed": 0.2}, {"member": "cell 5, site 109", "r²SCAN": 0.6, "HSE06": 0.36, "DD-PBE0": -0.14, "HISS": 0.08, "HSE06, relaxed": 0.34}, {"member": "cell 5, site 151", "r²SCAN": 0.66, "DD-PBE0": -0.01, "HSE06, relaxed": 0.45}, {"member": "cell 5, site 92", "r²SCAN": 0.52, "HSE06": 0.3, "DD-PBE0": -0.23, "HISS": -0.08, "HSE06, relaxed": 0.26}, {"member": "cell 5, site 98", "r²SCAN": 0.67, "HSE06": 0.4, "DD-PBE0": -0.07, "HISS": 0.16, "HSE06, relaxed": 0.36}, {"member": "cell 6, site 143", "r²SCAN": 0.72, "HSE06": 0.51, "DD-PBE0": 0.03, "HISS": 0.18, "HSE06, relaxed": 0.47}, {"member": "cell 6, site 159", "HSE06": 0.37, "DD-PBE0": -0.08, "HISS": 0.21, "HSE06, relaxed": 0.34}, {"member": "cell 6, site 162", "r²SCAN": 0.44, "HSE06": 0.28, "DD-PBE0": -0.21, "HISS": 0.05, "HSE06, relaxed": 0.24}, {"member": "cell 6, site 94", "r²SCAN": 0.62, "HSE06": 0.42, "DD-PBE0": -0.07, "HISS": 0.16, "HSE06, relaxed": 0.38}, {"member": "cell 7, site 102", "r²SCAN": 0.39, "HSE06": 0.21, "DD-PBE0": -0.29, "HISS": -0.08, "HSE06, relaxed": 0.17}, {"member": "cell 7, site 142", "r²SCAN": 0.62, "HSE06": 0.38, "DD-PBE0": -0.12, "HISS": 0.08, "HSE06, relaxed": 0.34}, {"member": "cell 7, site 163", "r²SCAN": 0.5, "HSE06": 0.33, "DD-PBE0": -0.15, "HISS": 0.13, "HSE06, relaxed": 0.29}, {"member": "cell 7, site 77", "note": "Its defect led to a lower form of the cell. Its trapped form is shallow in r²SCAN.", "r²SCAN": 0.88, "HSE06": 0.63, "DD-PBE0": 0.1, "HSE06, relaxed": 0.6}, {"member": "cell 8, site 117", "r²SCAN": 0.81, "HSE06": 0.66, "DD-PBE0": 0.21, "HSE06, relaxed": 0.61}, {"member": "cell 8, site 141", "r²SCAN": 1.1, "HSE06": 0.92, "DD-PBE0": 0.39, "HSE06, relaxed": 0.88}, {"member": "cell 8, site 75", "r²SCAN": 0.99, "HSE06": 0.81, "DD-PBE0": 0.31, "HISS": 0.5, "HSE06, relaxed": 0.78}, {"member": "cell 8, site 78", "note": "Its trapped form is shallow in r²SCAN.", "r²SCAN": 0.79, "HSE06": 0.61, "DD-PBE0": 0.17, "HISS": 0.42, "HSE06, relaxed": 0.55}]}, {"quantity": "the level (+1/−1) from the conduction edge once each charge has made the most downhill of its lowest few hops, if any, in eV", "methods_and_checks": ["Plane-wave PAW DFT, in periodic amorphous cells of about 72 metal atoms that a learned potential quenched and r²SCAN relaxed. r²SCAN found the structures, and the hybrids are single points there. DD-PBE0 has 1/ε∞ of exact exchange, and HISS is a double range-separated hybrid. \"HSE06, relaxed\" is no single point, but has each structure converged again in HSE06. At each charge DFT relaxed starting structures about the site, and for a full shell that stayed there a learned potential proposed more. The lowest form at the site was taken, which needn't be the lowest in the cell. Where hops were searched, it then settled, step by step, into any lower minimum that it reaches with its electrons kept, either over less than 0.2 eV or, if that minimum is no hop away, by a way no higher than its lowest hop. Values are for the settled form unless they say otherwise. H was searched throughout one sphere, of radius 3.5 Å about an O, so its forms lie at different places. At +1 it's a hydroxyl. At −1 it was searched as H⁻ on metal, and separately as a hydroxyl beside two electrons that metals trap within 4.2 Å of the H, and a level takes the lower of those in each method unless it says otherwise. That second search mostly began by drawing two metals together as the O between them made way. It had no learned potential, hops or settling, so how fast its form arises is unknown, and charge 0 wasn't started from it. A formation energy has the Fermi level at the conduction edge, counts O from ½O₂ and H from ½H₂ at rest, and has Kumagai and Oba's correction for a charge's images. A level (q/q′) is the Fermi level at which those charges tie. Levels are counted from the same method's conduction edge in the perfect cell, with its atoms at rest, so a negative one is in the gap and a positive one in the band. A site that has no such form, as one that traps nothing, has no value. From each method's conduction edge, 29 levels lay on average 0.57 eV higher in r²SCAN than in the RPA with G₀W₀'s edge, and 0.40 higher in HSE06 (19 and 14% of G₀W₀'s gap). DD-PBE0's and HISS's differed from the RPA's by 2 and 5% of it (root mean squares), though their gaps are 17% wider. In a larger sample r²SCAN's offset from the RPA was about 60% greater in Ga₂O₃ than in In-rich films, and HSE06's 35% (from seven and eight levels), so both probably understate a fall in levels with Ga. Shallow forms may ionise in a larger cell, and are commonest in films with little Ga. We found no measured thermodynamic level or formation energy of this defect in an amorphous film, so those and their trends with composition are unchecked. r²SCAN and HSE06 make H a shallow donor in crystalline ZnO, In₂O₃ and β-Ga₂O₃, as H or muonium is observed to be, while DD-PBE0 and HISS put its (+1/−1) level 0.3 eV under β-Ga₂O₃'s conduction edge. In dense amorphous InGaZnO₄ each method makes the lowest H⁺ stabler than the lowest H⁻ up to the conduction edge, in all eight cells, and in HSE06 no neutral atom was stable at any of 58 sites, as measured carriers and muons imply. A hydroxyl beside two trapped electrons, which was searched after that check, is stabler than the cell's lowest H⁺ at the edge in one of them in DD-PBE0 and HISS, and in none in r²SCAN or HSE06. With no bar set, H⁻'s filled level there (at the 50 or so sites where it stood out from the valence band) was on average 27% shallower in HSE06 than a measured state that grows with H but may be OH's, and 3 to 6% deeper in HISS and DD-PBE0. Five of hydrogen's harmonic wavenumbers in crystalline ZnO and In₂O₃ were 5.3% from measured ones in r²SCAN (root mean square, with the stretches' anharmonicity taken out), which just misses our bar of 5%. HSE06's gap of amorphous InGaZnO₄ is 21% under measured ones, and DD-PBE0's and HISS's are 8 to 9% over."], "members": [{"member": "cell 1, site 110", "HSE06": 0.35, "DD-PBE0": -0.1, "HISS": 0.15, "HSE06, relaxed": 0.33}, {"member": "cell 1, site 125", "r²SCAN": 0.13, "HSE06": -0.13, "DD-PBE0": -0.63, "HISS": -0.44}, {"member": "cell 1, site 128", "r²SCAN": 0.37, "HSE06": 0.09, "DD-PBE0": -0.44, "HISS": -0.32, "HSE06, relaxed": 0.06}, {"member": "cell 1, site 167", "r²SCAN": 0.35, "HSE06": 0.16, "DD-PBE0": -0.31, "HISS": -0.17, "HSE06, relaxed": 0.13}, {"member": "cell 2, site 101", "note": "Its trapped form is shallow in r²SCAN.", "r²SCAN": 0.68, "DD-PBE0": 0.0, "HISS": 0.21}, {"member": "cell 2, site 117", "HSE06": 0.51, "DD-PBE0": 0.03, "HISS": 0.23, "HSE06, relaxed": 0.45}, {"member": "cell 2, site 87", "r²SCAN": 0.87, "HSE06": 0.68, "DD-PBE0": 0.21, "HISS": 0.42, "HSE06, relaxed": 0.64}, {"member": "cell 2, site 98", "r²SCAN": 0.68, "HSE06": 0.41, "DD-PBE0": -0.09, "HISS": 0.09, "HSE06, relaxed": 0.34}, {"member": "cell 3, site 140", "r²SCAN": 0.7, "HSE06": 0.62, "DD-PBE0": 0.17, "HISS": 0.45, "HSE06, relaxed": 0.57}, {"member": "cell 3, site 144", "r²SCAN": 0.29, "HSE06": 0.05, "HISS": -0.26, "HSE06, relaxed": -0.01}, {"member": "cell 3, site 156", "r²SCAN": 0.7, "HSE06": 0.52, "DD-PBE0": 0.05, "HISS": 0.35, "HSE06, relaxed": 0.47}, {"member": "cell 3, site 79", "r²SCAN": 0.85, "HSE06": 0.67, "DD-PBE0": 0.17, "HISS": 0.43, "HSE06, relaxed": 0.63}, {"member": "cell 4, site 124", "r²SCAN": 0.66, "HSE06": 0.51, "DD-PBE0": 0.05, "HISS": 0.38, "HSE06, relaxed": 0.47}, {"member": "cell 4, site 157", "note": "Its trapped form is shallow in r²SCAN.", "r²SCAN": 0.73, "HSE06": 0.55, "DD-PBE0": 0.05, "HISS": 0.28, "HSE06, relaxed": 0.51}, {"member": "cell 4, site 93", "r²SCAN": 0.35, "HSE06": 0.13, "DD-PBE0": -0.36, "HISS": -0.15, "HSE06, relaxed": 0.1}, {"member": "cell 4, site 95", "note": "Its trapped form is shallow in r²SCAN.", "r²SCAN": 0.53, "HSE06": 0.37, "DD-PBE0": -0.11, "HISS": 0.11, "HSE06, relaxed": 0.32}, {"member": "cell 5, site 109", "r²SCAN": 0.6, "HSE06": 0.36, "DD-PBE0": -0.14, "HISS": 0.08, "HSE06, relaxed": 0.34}, {"member": "cell 5, site 151", "r²SCAN": 0.66, "DD-PBE0": -0.01, "HSE06, relaxed": 0.45}, {"member": "cell 5, site 92", "r²SCAN": 0.52, "HSE06": 0.3, "DD-PBE0": -0.23, "HISS": -0.08, "HSE06, relaxed": 0.26}, {"member": "cell 5, site 98", "r²SCAN": 0.67, "HSE06": 0.4, "DD-PBE0": -0.07, "HISS": 0.16, "HSE06, relaxed": 0.36}, {"member": "cell 6, site 143", "r²SCAN": 0.61, "HSE06": 0.42, "DD-PBE0": -0.09, "HISS": 0.09, "HSE06, relaxed": 0.38}, {"member": "cell 6, site 159", "HSE06": 0.37, "DD-PBE0": -0.08, "HISS": 0.21, "HSE06, relaxed": 0.34}, {"member": "cell 6, site 162", "r²SCAN": 0.44, "HSE06": 0.28, "DD-PBE0": -0.21, "HISS": 0.05, "HSE06, relaxed": 0.24}, {"member": "cell 6, site 94", "r²SCAN": 0.62, "HSE06": 0.42, "DD-PBE0": -0.07, "HISS": 0.16, "HSE06, relaxed": 0.38}, {"member": "cell 7, site 102", "r²SCAN": 0.45, "HSE06": 0.23, "DD-PBE0": -0.28, "HISS": -0.08, "HSE06, relaxed": 0.2}, {"member": "cell 7, site 142", "r²SCAN": 0.62, "HSE06": 0.38, "DD-PBE0": -0.12, "HISS": 0.08, "HSE06, relaxed": 0.34}, {"member": "cell 7, site 163", "r²SCAN": 0.5, "DD-PBE0": -0.23, "HISS": -0.05}, {"member": "cell 7, site 77", "note": "Its defect led to a lower form of the cell. Its trapped form is shallow in r²SCAN.", "r²SCAN": 0.88, "HSE06": 0.63, "DD-PBE0": 0.1, "HSE06, relaxed": 0.6}, {"member": "cell 8, site 117", "r²SCAN": 0.81, "HSE06": 0.66, "DD-PBE0": 0.21, "HSE06, relaxed": 0.61}, {"member": "cell 8, site 141", "r²SCAN": 1.1, "HSE06": 0.91, "DD-PBE0": 0.35, "HISS": 0.44, "HSE06, relaxed": 0.84}, {"member": "cell 8, site 75", "r²SCAN": 0.86, "HSE06": 0.66, "DD-PBE0": 0.2, "HISS": 0.47, "HSE06, relaxed": 0.62}, {"member": "cell 8, site 78", "note": "Its trapped form is shallow in r²SCAN.", "r²SCAN": 0.79, "HSE06": 0.61, "DD-PBE0": 0.17, "HISS": 0.42, "HSE06, relaxed": 0.55}]}, {"quantity": "the formation energy at charge +1, in eV", "methods_and_checks": ["Plane-wave PAW DFT, in periodic amorphous cells of about 72 metal atoms that a learned potential quenched and r²SCAN relaxed. r²SCAN found the structures, and the hybrids are single points there. DD-PBE0 has 1/ε∞ of exact exchange, and HISS is a double range-separated hybrid. \"HSE06, relaxed\" is no single point, but has each structure converged again in HSE06. At each charge DFT relaxed starting structures about the site, and for a full shell that stayed there a learned potential proposed more. The lowest form at the site was taken, which needn't be the lowest in the cell. Where hops were searched, it then settled, step by step, into any lower minimum that it reaches with its electrons kept, either over less than 0.2 eV or, if that minimum is no hop away, by a way no higher than its lowest hop. Values are for the settled form unless they say otherwise. H was searched throughout one sphere, of radius 3.5 Å about an O, so its forms lie at different places. At +1 it's a hydroxyl. At −1 it was searched as H⁻ on metal, and separately as a hydroxyl beside two electrons that metals trap within 4.2 Å of the H, and a level takes the lower of those in each method unless it says otherwise. That second search mostly began by drawing two metals together as the O between them made way. It had no learned potential, hops or settling, so how fast its form arises is unknown, and charge 0 wasn't started from it. A formation energy has the Fermi level at the conduction edge, counts O from ½O₂ and H from ½H₂ at rest, and has Kumagai and Oba's correction for a charge's images. A level (q/q′) is the Fermi level at which those charges tie. Levels are counted from the same method's conduction edge in the perfect cell, with its atoms at rest, so a negative one is in the gap and a positive one in the band. A site that has no such form, as one that traps nothing, has no value. From each method's conduction edge, 29 levels lay on average 0.57 eV higher in r²SCAN than in the RPA with G₀W₀'s edge, and 0.40 higher in HSE06 (19 and 14% of G₀W₀'s gap). DD-PBE0's and HISS's differed from the RPA's by 2 and 5% of it (root mean squares), though their gaps are 17% wider. In a larger sample r²SCAN's offset from the RPA was about 60% greater in Ga₂O₃ than in In-rich films, and HSE06's 35% (from seven and eight levels), so both probably understate a fall in levels with Ga. Shallow forms may ionise in a larger cell, and are commonest in films with little Ga. We found no measured thermodynamic level or formation energy of this defect in an amorphous film, so those and their trends with composition are unchecked. r²SCAN and HSE06 make H a shallow donor in crystalline ZnO, In₂O₃ and β-Ga₂O₃, as H or muonium is observed to be, while DD-PBE0 and HISS put its (+1/−1) level 0.3 eV under β-Ga₂O₃'s conduction edge. In dense amorphous InGaZnO₄ each method makes the lowest H⁺ stabler than the lowest H⁻ up to the conduction edge, in all eight cells, and in HSE06 no neutral atom was stable at any of 58 sites, as measured carriers and muons imply. A hydroxyl beside two trapped electrons, which was searched after that check, is stabler than the cell's lowest H⁺ at the edge in one of them in DD-PBE0 and HISS, and in none in r²SCAN or HSE06. With no bar set, H⁻'s filled level there (at the 50 or so sites where it stood out from the valence band) was on average 27% shallower in HSE06 than a measured state that grows with H but may be OH's, and 3 to 6% deeper in HISS and DD-PBE0. Five of hydrogen's harmonic wavenumbers in crystalline ZnO and In₂O₃ were 5.3% from measured ones in r²SCAN (root mean square, with the stretches' anharmonicity taken out), which just misses our bar of 5%. HSE06's gap of amorphous InGaZnO₄ is 21% under measured ones, and DD-PBE0's and HISS's are 8 to 9% over."], "members": [{"member": "cell 1, site 110", "note": "Its own metals are InGa.", "r²SCAN": -0.99, "HSE06": -0.86, "DD-PBE0": -0.38, "HSE06, relaxed": -0.84}, {"member": "cell 1, site 125", "note": "Its own metals are In2Zn.", "r²SCAN": -0.67, "DD-PBE0": 0.03, "HISS": -0.16, "HSE06, relaxed": -0.45}, {"member": "cell 1, site 128", "note": "Its own metals are Zn3.", "r²SCAN": -1.14, "HSE06": -0.77, "DD-PBE0": -0.12, "HISS": -0.07, "HSE06, relaxed": -0.73}, {"member": "cell 1, site 167", "note": "Its own metals are In3.", "r²SCAN": -0.69, "HSE06": -0.45, "DD-PBE0": 0.06, "HISS": -0.1, "HSE06, relaxed": -0.42}, {"member": "cell 2, site 101", "note": "Its own metals are InGa.", "r²SCAN": -0.88, "HSE06": -0.71, "DD-PBE0": -0.2, "HISS": -0.34, "HSE06, relaxed": -0.65}, {"member": "cell 2, site 117", "note": "Its own metals are Ga2Zn.", "r²SCAN": -0.69, "DD-PBE0": 0.0, "HISS": -0.18, "HSE06, relaxed": -0.43}, {"member": "cell 2, site 87", "note": "Its own metals are In2Zn.", "r²SCAN": -0.85, "HSE06": -0.67, "DD-PBE0": -0.16, "HISS": -0.3, "HSE06, relaxed": -0.61}, {"member": "cell 2, site 98", "note": "Its own metals are In2.", "r²SCAN": -0.84, "HSE06": -0.58, "DD-PBE0": -0.07, "HISS": -0.21, "HSE06, relaxed": -0.5}, {"member": "cell 3, site 140", "note": "Its own metals are InZn.", "r²SCAN": -0.93, "HSE06": -0.77, "DD-PBE0": -0.29, "HISS": -0.5, "HSE06, relaxed": -0.71}, {"member": "cell 3, site 144", "note": "Its own metals are GaZn.", "r²SCAN": -0.99, "HSE06": -0.84, "DD-PBE0": -0.36, "HISS": -0.53, "HSE06, relaxed": -0.76}, {"member": "cell 3, site 156", "note": "Its own metals are InGa.", "r²SCAN": -0.71, "HSE06": -0.47, "DD-PBE0": 0.07, "HISS": -0.1}, {"member": "cell 3, site 79", "note": "Its own metals are In2Zn.", "r²SCAN": -1.17, "HSE06": -1.19, "DD-PBE0": -0.71, "HISS": -0.99, "HSE06, relaxed": -1.13}, {"member": "cell 4, site 124", "note": "Its own metals are Zn3.", "r²SCAN": -1.03, "HSE06": -0.79, "DD-PBE0": -0.29, "HISS": -0.5, "HSE06, relaxed": -0.74}, {"member": "cell 4, site 157", "note": "Its own metals are InZn2.", "r²SCAN": -0.66, "DD-PBE0": 0.03, "HSE06, relaxed": -0.42}, {"member": "cell 4, site 93", "note": "Its own metals are GaZn.", "r²SCAN": -0.63, "HSE06": -0.41, "DD-PBE0": 0.11, "HISS": -0.06, "HSE06, relaxed": -0.38}, {"member": "cell 4, site 95", "note": "Its own metals are InZn2.", "HISS": 0.01, "HSE06, relaxed": -0.23}, {"member": "cell 5, site 109", "note": "Its own metals are InGaZn.", "r²SCAN": -0.86, "HSE06": -0.66, "DD-PBE0": -0.16, "HISS": -0.32, "HSE06, relaxed": -0.63}, {"member": "cell 5, site 151", "note": "Its own metals are In2.", "r²SCAN": -0.8, "HSE06": -0.65, "DD-PBE0": -0.13, "HISS": -0.28, "HSE06, relaxed": -0.62}, {"member": "cell 5, site 92", "note": "Its own metals are InGaZn.", "r²SCAN": -0.83, "HSE06": -0.67, "DD-PBE0": -0.17, "HISS": -0.33, "HSE06, relaxed": -0.64}, {"member": "cell 5, site 98", "note": "Its own metals are InGa.", "r²SCAN": -0.93, "HSE06": -0.76, "HSE06, relaxed": -0.73}, {"member": "cell 6, site 143", "note": "Its own metals are GaZn.", "HSE06": -0.38, "DD-PBE0": 0.13, "HISS": -0.06, "HSE06, relaxed": -0.34}, {"member": "cell 6, site 159", "note": "Its own metals are In2.", "r²SCAN": -0.62, "HSE06": -0.45, "DD-PBE0": 0.04, "HSE06, relaxed": -0.43}, {"member": "cell 6, site 162", "note": "Its own metals are InZn.", "r²SCAN": -0.9, "HSE06": -0.83, "DD-PBE0": -0.34, "HISS": -0.62, "HSE06, relaxed": -0.79}, {"member": "cell 6, site 94", "note": "Its own metals are In2.", "r²SCAN": -0.87, "HSE06": -0.7, "HSE06, relaxed": -0.66}, {"member": "cell 7, site 102", "note": "Its own metals are In2.", "r²SCAN": -0.77, "HSE06": -0.6, "DD-PBE0": -0.12, "HISS": -0.34}, {"member": "cell 7, site 142", "note": "Its own metals are GaZn.", "r²SCAN": -0.9, "HSE06": -0.65, "DD-PBE0": -0.11, "HISS": -0.26, "HSE06, relaxed": -0.61}, {"member": "cell 7, site 163", "note": "Its own metals are In2Zn.", "r²SCAN": -0.67, "DD-PBE0": 0.04, "HISS": -0.14, "HSE06, relaxed": -0.41}, {"member": "cell 7, site 77", "note": "Its own metals are In2Zn. Its defect led to a lower form of the cell.", "r²SCAN": -1.39, "HSE06": -1.3, "DD-PBE0": -0.79, "HISS": -1.0, "HSE06, relaxed": -1.27}, {"member": "cell 8, site 117", "note": "Its own metals are Zn2.", "r²SCAN": -1.32, "HSE06": -1.13, "DD-PBE0": -0.61, "HISS": -0.79, "HSE06, relaxed": -1.08}, {"member": "cell 8, site 141", "note": "Its own metals are GaZn.", "r²SCAN": -0.85, "HSE06": -0.53, "DD-PBE0": 0.06, "HISS": 0.11}, {"member": "cell 8, site 75", "note": "Its own metals are Ga2.", "r²SCAN": -1.1, "HSE06": -0.95, "DD-PBE0": -0.45, "HISS": -0.63, "HSE06, relaxed": -0.91}, {"member": "cell 8, site 78", "note": "Its own metals are InZn2.", "r²SCAN": -0.83, "HSE06": -0.64, "DD-PBE0": -0.13, "HISS": -0.29}]}, {"quantity": "the formation energy at charge −1, in eV", "methods_and_checks": ["Plane-wave PAW DFT, in periodic amorphous cells of about 72 metal atoms that a learned potential quenched and r²SCAN relaxed. r²SCAN found the structures, and the hybrids are single points there. DD-PBE0 has 1/ε∞ of exact exchange, and HISS is a double range-separated hybrid. \"HSE06, relaxed\" is no single point, but has each structure converged again in HSE06. At each charge DFT relaxed starting structures about the site, and for a full shell that stayed there a learned potential proposed more. The lowest form at the site was taken, which needn't be the lowest in the cell. Where hops were searched, it then settled, step by step, into any lower minimum that it reaches with its electrons kept, either over less than 0.2 eV or, if that minimum is no hop away, by a way no higher than its lowest hop. Values are for the settled form unless they say otherwise. H was searched throughout one sphere, of radius 3.5 Å about an O, so its forms lie at different places. At +1 it's a hydroxyl. At −1 it was searched as H⁻ on metal, and separately as a hydroxyl beside two electrons that metals trap within 4.2 Å of the H, and a level takes the lower of those in each method unless it says otherwise. That second search mostly began by drawing two metals together as the O between them made way. It had no learned potential, hops or settling, so how fast its form arises is unknown, and charge 0 wasn't started from it. A formation energy has the Fermi level at the conduction edge, counts O from ½O₂ and H from ½H₂ at rest, and has Kumagai and Oba's correction for a charge's images. A level (q/q′) is the Fermi level at which those charges tie. Levels are counted from the same method's conduction edge in the perfect cell, with its atoms at rest, so a negative one is in the gap and a positive one in the band. A site that has no such form, as one that traps nothing, has no value. From each method's conduction edge, 29 levels lay on average 0.57 eV higher in r²SCAN than in the RPA with G₀W₀'s edge, and 0.40 higher in HSE06 (19 and 14% of G₀W₀'s gap). DD-PBE0's and HISS's differed from the RPA's by 2 and 5% of it (root mean squares), though their gaps are 17% wider. In a larger sample r²SCAN's offset from the RPA was about 60% greater in Ga₂O₃ than in In-rich films, and HSE06's 35% (from seven and eight levels), so both probably understate a fall in levels with Ga. Shallow forms may ionise in a larger cell, and are commonest in films with little Ga. We found no measured thermodynamic level or formation energy of this defect in an amorphous film, so those and their trends with composition are unchecked. r²SCAN and HSE06 make H a shallow donor in crystalline ZnO, In₂O₃ and β-Ga₂O₃, as H or muonium is observed to be, while DD-PBE0 and HISS put its (+1/−1) level 0.3 eV under β-Ga₂O₃'s conduction edge. In dense amorphous InGaZnO₄ each method makes the lowest H⁺ stabler than the lowest H⁻ up to the conduction edge, in all eight cells, and in HSE06 no neutral atom was stable at any of 58 sites, as measured carriers and muons imply. A hydroxyl beside two trapped electrons, which was searched after that check, is stabler than the cell's lowest H⁺ at the edge in one of them in DD-PBE0 and HISS, and in none in r²SCAN or HSE06. With no bar set, H⁻'s filled level there (at the 50 or so sites where it stood out from the valence band) was on average 27% shallower in HSE06 than a measured state that grows with H but may be OH's, and 3 to 6% deeper in HISS and DD-PBE0. Five of hydrogen's harmonic wavenumbers in crystalline ZnO and In₂O₃ were 5.3% from measured ones in r²SCAN (root mean square, with the stretches' anharmonicity taken out), which just misses our bar of 5%. HSE06's gap of amorphous InGaZnO₄ is 21% under measured ones, and DD-PBE0's and HISS's are 8 to 9% over."], "members": [{"member": "cell 1, site 110", "r²SCAN": 0.08, "HSE06": -0.15, "DD-PBE0": -0.57, "HSE06, relaxed": -0.17}, {"member": "cell 1, site 125", "r²SCAN": -0.42, "HSE06": -0.74, "DD-PBE0": -1.23, "HISS": -1.05}, {"member": "cell 1, site 128", "r²SCAN": -0.4, "HSE06": -0.6, "DD-PBE0": -1.0, "HISS": -0.72, "HSE06, relaxed": -0.61}, {"member": "cell 1, site 167", "r²SCAN": 0.01, "HSE06": -0.14, "DD-PBE0": -0.53, "HISS": -0.17, "HSE06, relaxed": -0.17}, {"member": "cell 2, site 101", "note": "Its trapped form is shallow in r²SCAN.", "HISS": 0.08}, {"member": "cell 2, site 117", "r²SCAN": 0.82, "HSE06": 0.53, "DD-PBE0": 0.05, "HISS": 0.29}, {"member": "cell 2, site 87", "r²SCAN": 0.79, "HSE06": 0.61, "DD-PBE0": 0.18, "HISS": 0.44, "HSE06, relaxed": 0.58}, {"member": "cell 2, site 98", "r²SCAN": 0.51, "HSE06": 0.23, "DD-PBE0": -0.26, "HISS": -0.04, "HSE06, relaxed": 0.18}, {"member": "cell 3, site 140", "DD-PBE0": 0.05, "HISS": 0.39, "HSE06, relaxed": 0.43}, {"member": "cell 3, site 144", "r²SCAN": -0.41, "HSE06": -0.74, "DD-PBE0": -1.27, "HISS": -1.06, "HSE06, relaxed": -0.77}, {"member": "cell 3, site 156", "r²SCAN": 0.34, "HSE06": 0.04, "DD-PBE0": -0.44, "HISS": -0.14, "HSE06, relaxed": 0.0}, {"member": "cell 3, site 79", "r²SCAN": 0.52, "HSE06": 0.15, "DD-PBE0": -0.37, "HISS": -0.12, "HSE06, relaxed": 0.13}, {"member": "cell 4, site 124", "r²SCAN": 0.28, "DD-PBE0": -0.18, "HISS": 0.26}, {"member": "cell 4, site 157", "note": "Its trapped form is shallow in r²SCAN.", "r²SCAN": 0.81, "HSE06": 0.64, "DD-PBE0": 0.13, "HISS": 0.36, "HSE06, relaxed": 0.6}, {"member": "cell 4, site 93", "r²SCAN": 0.07, "HSE06": -0.14, "DD-PBE0": -0.61, "HISS": -0.36, "HSE06, relaxed": -0.18}, {"member": "cell 4, site 95", "note": "Its trapped form is shallow in r²SCAN.", "r²SCAN": 0.43, "HSE06": 0.21, "DD-PBE0": -0.24, "HISS": 0.01, "HSE06, relaxed": 0.17}, {"member": "cell 5, site 109", "r²SCAN": 0.33, "HSE06": 0.06, "DD-PBE0": -0.43, "HISS": -0.16, "HSE06, relaxed": 0.04}, {"member": "cell 5, site 151", "r²SCAN": 0.52, "HSE06": 0.3, "DD-PBE0": -0.15, "HISS": 0.16, "HSE06, relaxed": 0.28}, {"member": "cell 5, site 92", "HSE06": -0.08, "DD-PBE0": -0.62, "HISS": -0.5, "HSE06, relaxed": -0.11}, {"member": "cell 5, site 98", "r²SCAN": 0.41, "HSE06": 0.04, "DD-PBE0": -0.42, "HISS": -0.15, "HSE06, relaxed": -0.01}, {"member": "cell 6, site 143", "r²SCAN": 0.84, "HSE06": 0.65, "DD-PBE0": 0.18, "HISS": 0.29, "HSE06, relaxed": 0.6}, {"member": "cell 6, site 159", "HSE06": 0.28, "DD-PBE0": -0.13, "HISS": 0.23}, {"member": "cell 6, site 162", "r²SCAN": -0.02, "DD-PBE0": -0.76, "HISS": -0.53, "HSE06, relaxed": -0.31}, {"member": "cell 6, site 94", "r²SCAN": 0.37, "HSE06": 0.14, "DD-PBE0": -0.37, "HISS": -0.17, "HSE06, relaxed": 0.09}, {"member": "cell 7, site 102", "r²SCAN": 0.02, "DD-PBE0": -0.7}, {"member": "cell 7, site 142", "r²SCAN": 0.33, "HSE06": 0.12, "DD-PBE0": -0.35, "HISS": -0.11, "HSE06, relaxed": 0.07}, {"member": "cell 7, site 163", "r²SCAN": 0.32, "HISS": 0.11, "HSE06, relaxed": 0.17}, {"member": "cell 7, site 77", "note": "Its defect led to a lower form of the cell. Its trapped form is shallow in r²SCAN.", "r²SCAN": 0.36, "HSE06": -0.04, "HSE06, relaxed": -0.07}, {"member": "cell 8, site 117", "r²SCAN": 0.31, "HSE06": 0.2, "DD-PBE0": -0.18, "HSE06, relaxed": 0.14}, {"member": "cell 8, site 141", "r²SCAN": 1.35, "HSE06": 1.31, "DD-PBE0": 0.83, "HISS": 1.03, "HSE06, relaxed": 1.27}, {"member": "cell 8, site 75", "r²SCAN": 0.87, "HSE06": 0.68, "DD-PBE0": 0.17, "HISS": 0.37, "HSE06, relaxed": 0.64}, {"member": "cell 8, site 78", "note": "Its trapped form is shallow in r²SCAN.", "r²SCAN": 0.76, "HSE06": 0.57, "DD-PBE0": 0.2, "HSE06, relaxed": 0.52}]}, {"quantity": "the level (+1/−1) from the conduction edge with H⁻ alone at −1, in eV", "methods_and_checks": ["Plane-wave PAW DFT, in periodic amorphous cells of about 72 metal atoms that a learned potential quenched and r²SCAN relaxed. r²SCAN found the structures, and the hybrids are single points there. DD-PBE0 has 1/ε∞ of exact exchange, and HISS is a double range-separated hybrid. \"HSE06, relaxed\" is no single point, but has each structure converged again in HSE06. At each charge DFT relaxed starting structures about the site, and for a full shell that stayed there a learned potential proposed more. The lowest form at the site was taken, which needn't be the lowest in the cell. Where hops were searched, it then settled, step by step, into any lower minimum that it reaches with its electrons kept, either over less than 0.2 eV or, if that minimum is no hop away, by a way no higher than its lowest hop. Values are for the settled form unless they say otherwise. H was searched throughout one sphere, of radius 3.5 Å about an O, so its forms lie at different places. At +1 it's a hydroxyl. At −1 it was searched as H⁻ on metal, and separately as a hydroxyl beside two electrons that metals trap within 4.2 Å of the H, and a level takes the lower of those in each method unless it says otherwise. That second search mostly began by drawing two metals together as the O between them made way. It had no learned potential, hops or settling, so how fast its form arises is unknown, and charge 0 wasn't started from it. A formation energy has the Fermi level at the conduction edge, counts O from ½O₂ and H from ½H₂ at rest, and has Kumagai and Oba's correction for a charge's images. A level (q/q′) is the Fermi level at which those charges tie. Levels are counted from the same method's conduction edge in the perfect cell, with its atoms at rest, so a negative one is in the gap and a positive one in the band. A site that has no such form, as one that traps nothing, has no value. From each method's conduction edge, 29 levels lay on average 0.57 eV higher in r²SCAN than in the RPA with G₀W₀'s edge, and 0.40 higher in HSE06 (19 and 14% of G₀W₀'s gap). DD-PBE0's and HISS's differed from the RPA's by 2 and 5% of it (root mean squares), though their gaps are 17% wider. In a larger sample r²SCAN's offset from the RPA was about 60% greater in Ga₂O₃ than in In-rich films, and HSE06's 35% (from seven and eight levels), so both probably understate a fall in levels with Ga. Shallow forms may ionise in a larger cell, and are commonest in films with little Ga. We found no measured thermodynamic level or formation energy of this defect in an amorphous film, so those and their trends with composition are unchecked. r²SCAN and HSE06 make H a shallow donor in crystalline ZnO, In₂O₃ and β-Ga₂O₃, as H or muonium is observed to be, while DD-PBE0 and HISS put its (+1/−1) level 0.3 eV under β-Ga₂O₃'s conduction edge. In dense amorphous InGaZnO₄ each method makes the lowest H⁺ stabler than the lowest H⁻ up to the conduction edge, in all eight cells, and in HSE06 no neutral atom was stable at any of 58 sites, as measured carriers and muons imply. A hydroxyl beside two trapped electrons, which was searched after that check, is stabler than the cell's lowest H⁺ at the edge in one of them in DD-PBE0 and HISS, and in none in r²SCAN or HSE06. With no bar set, H⁻'s filled level there (at the 50 or so sites where it stood out from the valence band) was on average 27% shallower in HSE06 than a measured state that grows with H but may be OH's, and 3 to 6% deeper in HISS and DD-PBE0. Five of hydrogen's harmonic wavenumbers in crystalline ZnO and In₂O₃ were 5.3% from measured ones in r²SCAN (root mean square, with the stretches' anharmonicity taken out), which just misses our bar of 5%. HSE06's gap of amorphous InGaZnO₄ is 21% under measured ones, and DD-PBE0's and HISS's are 8 to 9% over."], "members": [{"member": "cell 1, site 110", "r²SCAN": 0.64, "HSE06": 0.52, "DD-PBE0": 0.05}, {"member": "cell 1, site 125", "r²SCAN": 0.66, "HSE06": 0.51, "DD-PBE0": 0.01}, {"member": "cell 1, site 128", "r²SCAN": 1.03, "HSE06": 0.86, "DD-PBE0": 0.33, "HSE06, relaxed": 0.82}, {"member": "cell 1, site 167", "HSE06": 0.35, "DD-PBE0": -0.16, "HISS": -0.01, "HSE06, relaxed": 0.32}, {"member": "cell 2, site 101", "r²SCAN": 1.05, "HSE06": 0.92, "DD-PBE0": 0.42, "HSE06, relaxed": 0.87}, {"member": "cell 2, site 117", "r²SCAN": 0.9, "HSE06": 0.72, "DD-PBE0": 0.23, "HISS": 0.42, "HSE06, relaxed": 0.67}, {"member": "cell 2, site 87", "r²SCAN": 1.01, "HSE06": 0.8, "HISS": 0.37, "HSE06, relaxed": 0.76}, {"member": "cell 2, site 98", "r²SCAN": 1.06, "HSE06": 0.9, "DD-PBE0": 0.39, "HSE06, relaxed": 0.83}, {"member": "cell 3, site 140", "r²SCAN": 0.94, "HSE06": 0.74, "HSE06, relaxed": 0.69}, {"member": "cell 3, site 144", "r²SCAN": 0.72, "DD-PBE0": 0.1, "HISS": 0.3, "HSE06, relaxed": 0.53}, {"member": "cell 3, site 156", "r²SCAN": 0.82, "DD-PBE0": 0.07}, {"member": "cell 3, site 79", "r²SCAN": 1.23, "HSE06": 1.16, "DD-PBE0": 0.66, "HISS": 0.92, "HSE06, relaxed": 1.11}, {"member": "cell 4, site 124", "r²SCAN": 1.18, "HSE06": 0.98, "DD-PBE0": 0.47, "HISS": 0.69, "HSE06, relaxed": 0.94}, {"member": "cell 4, site 157", "r²SCAN": 1.01, "HSE06": 0.84, "DD-PBE0": 0.34, "HSE06, relaxed": 0.8}, {"member": "cell 4, site 93", "r²SCAN": 0.77, "HSE06": 0.62, "DD-PBE0": 0.09, "HISS": 0.26, "HSE06, relaxed": 0.58}, {"member": "cell 4, site 95", "r²SCAN": 0.71, "HSE06": 0.53, "DD-PBE0": 0.03}, {"member": "cell 5, site 109", "r²SCAN": 0.96, "HSE06": 0.74, "DD-PBE0": 0.21, "HISS": 0.37, "HSE06, relaxed": 0.7}, {"member": "cell 5, site 151", "r²SCAN": 1.04, "HSE06": 0.91, "DD-PBE0": 0.4, "HISS": 0.57, "HSE06, relaxed": 0.88}, {"member": "cell 5, site 92", "r²SCAN": 0.92, "DD-PBE0": 0.24, "HISS": 0.4, "HSE06, relaxed": 0.72}, {"member": "cell 5, site 98", "r²SCAN": 1.11, "HSE06": 0.98, "DD-PBE0": 0.47, "HISS": 0.69, "HSE06, relaxed": 0.94}, {"member": "cell 6, site 143", "r²SCAN": 0.77, "DD-PBE0": 0.03, "HISS": 0.18}, {"member": "cell 6, site 159", "r²SCAN": 0.81, "HSE06": 0.66, "DD-PBE0": 0.15, "HISS": 0.34, "HSE06, relaxed": 0.62}, {"member": "cell 6, site 162", "r²SCAN": 0.82, "HSE06": 0.71, "DD-PBE0": 0.2, "HISS": 0.41, "HSE06, relaxed": 0.66}, {"member": "cell 6, site 94", "r²SCAN": 1.01, "HSE06": 0.83, "DD-PBE0": 0.31, "HISS": 0.52, "HSE06, relaxed": 0.79}, {"member": "cell 7, site 102", "r²SCAN": 0.69, "DD-PBE0": -0.02, "HISS": 0.16}, {"member": "cell 7, site 142", "r²SCAN": 0.97, "DD-PBE0": 0.2, "HISS": 0.35, "HSE06, relaxed": 0.71}, {"member": "cell 7, site 163", "r²SCAN": 0.88, "HSE06": 0.68, "DD-PBE0": 0.16, "HISS": 0.35, "HSE06, relaxed": 0.64}, {"member": "cell 7, site 77", "note": "Its defect led to a lower form of the cell.", "r²SCAN": 1.18, "HSE06": 1.0, "DD-PBE0": 0.45, "HISS": 0.62, "HSE06, relaxed": 0.96}, {"member": "cell 8, site 117", "r²SCAN": 1.08, "HSE06": 0.97, "DD-PBE0": 0.47, "HISS": 0.67, "HSE06, relaxed": 0.93}, {"member": "cell 8, site 141", "r²SCAN": 1.21, "HSE06": 0.95, "DD-PBE0": 0.39, "HSE06, relaxed": 0.9}, {"member": "cell 8, site 75", "r²SCAN": 0.99, "HSE06": 0.81, "DD-PBE0": 0.31, "HISS": 0.5, "HSE06, relaxed": 0.78}, {"member": "cell 8, site 78", "r²SCAN": 1.06, "HSE06": 0.89, "DD-PBE0": 0.39, "HISS": 0.6, "HSE06, relaxed": 0.85}]}, {"quantity": "the formation energy at charge −1 with H⁻ alone, in eV", "methods_and_checks": ["Plane-wave PAW DFT, in periodic amorphous cells of about 72 metal atoms that a learned potential quenched and r²SCAN relaxed. r²SCAN found the structures, and the hybrids are single points there. DD-PBE0 has 1/ε∞ of exact exchange, and HISS is a double range-separated hybrid. \"HSE06, relaxed\" is no single point, but has each structure converged again in HSE06. At each charge DFT relaxed starting structures about the site, and for a full shell that stayed there a learned potential proposed more. The lowest form at the site was taken, which needn't be the lowest in the cell. Where hops were searched, it then settled, step by step, into any lower minimum that it reaches with its electrons kept, either over less than 0.2 eV or, if that minimum is no hop away, by a way no higher than its lowest hop. Values are for the settled form unless they say otherwise. H was searched throughout one sphere, of radius 3.5 Å about an O, so its forms lie at different places. At +1 it's a hydroxyl. At −1 it was searched as H⁻ on metal, and separately as a hydroxyl beside two electrons that metals trap within 4.2 Å of the H, and a level takes the lower of those in each method unless it says otherwise. That second search mostly began by drawing two metals together as the O between them made way. It had no learned potential, hops or settling, so how fast its form arises is unknown, and charge 0 wasn't started from it. A formation energy has the Fermi level at the conduction edge, counts O from ½O₂ and H from ½H₂ at rest, and has Kumagai and Oba's correction for a charge's images. A level (q/q′) is the Fermi level at which those charges tie. Levels are counted from the same method's conduction edge in the perfect cell, with its atoms at rest, so a negative one is in the gap and a positive one in the band. A site that has no such form, as one that traps nothing, has no value. From each method's conduction edge, 29 levels lay on average 0.57 eV higher in r²SCAN than in the RPA with G₀W₀'s edge, and 0.40 higher in HSE06 (19 and 14% of G₀W₀'s gap). DD-PBE0's and HISS's differed from the RPA's by 2 and 5% of it (root mean squares), though their gaps are 17% wider. In a larger sample r²SCAN's offset from the RPA was about 60% greater in Ga₂O₃ than in In-rich films, and HSE06's 35% (from seven and eight levels), so both probably understate a fall in levels with Ga. Shallow forms may ionise in a larger cell, and are commonest in films with little Ga. We found no measured thermodynamic level or formation energy of this defect in an amorphous film, so those and their trends with composition are unchecked. r²SCAN and HSE06 make H a shallow donor in crystalline ZnO, In₂O₃ and β-Ga₂O₃, as H or muonium is observed to be, while DD-PBE0 and HISS put its (+1/−1) level 0.3 eV under β-Ga₂O₃'s conduction edge. In dense amorphous InGaZnO₄ each method makes the lowest H⁺ stabler than the lowest H⁻ up to the conduction edge, in all eight cells, and in HSE06 no neutral atom was stable at any of 58 sites, as measured carriers and muons imply. A hydroxyl beside two trapped electrons, which was searched after that check, is stabler than the cell's lowest H⁺ at the edge in one of them in DD-PBE0 and HISS, and in none in r²SCAN or HSE06. With no bar set, H⁻'s filled level there (at the 50 or so sites where it stood out from the valence band) was on average 27% shallower in HSE06 than a measured state that grows with H but may be OH's, and 3 to 6% deeper in HISS and DD-PBE0. Five of hydrogen's harmonic wavenumbers in crystalline ZnO and In₂O₃ were 5.3% from measured ones in r²SCAN (root mean square, with the stretches' anharmonicity taken out), which just misses our bar of 5%. HSE06's gap of amorphous InGaZnO₄ is 21% under measured ones, and DD-PBE0's and HISS's are 8 to 9% over."], "members": [{"member": "cell 1, site 110", "note": "Its own metals are Zn2.", "r²SCAN": 0.29, "DD-PBE0": -0.28, "HISS": -0.07, "HSE06, relaxed": 0.09}, {"member": "cell 1, site 125", "note": "Its own metals are Ga.", "r²SCAN": 0.64, "HSE06": 0.53, "DD-PBE0": 0.06, "HISS": 0.28, "HSE06, relaxed": 0.51}, {"member": "cell 1, site 128", "note": "Its own metals are Zn2.", "r²SCAN": 0.92, "HSE06": 0.95, "HISS": 0.91, "HSE06, relaxed": 0.92}, {"member": "cell 1, site 167", "note": "Its own metals are Zn2.", "r²SCAN": 0.5, "DD-PBE0": -0.26, "HISS": -0.12}, {"member": "cell 2, site 101", "note": "Its own metals are Zn2.", "r²SCAN": 1.22, "HSE06": 1.14, "DD-PBE0": 0.64, "HISS": 0.84, "HSE06, relaxed": 1.09}, {"member": "cell 2, site 117", "note": "Its own metals are GaZn.", "r²SCAN": 1.12, "HSE06": 0.95, "HISS": 0.65, "HSE06, relaxed": 0.92}, {"member": "cell 2, site 87", "note": "Its own metals are Ga.", "r²SCAN": 1.17, "HSE06": 0.93, "DD-PBE0": 0.39, "HISS": 0.44, "HSE06, relaxed": 0.9}, {"member": "cell 2, site 98", "note": "Its own metals are InZn.", "r²SCAN": 1.29, "HSE06": 1.21, "DD-PBE0": 0.71, "HISS": 0.91, "HSE06, relaxed": 1.16}, {"member": "cell 3, site 140", "note": "Its own metals are Zn2.", "r²SCAN": 0.96, "HSE06": 0.7, "DD-PBE0": 0.21, "HSE06, relaxed": 0.66}, {"member": "cell 3, site 144", "note": "Its own metals are In.", "r²SCAN": 0.45, "HSE06": 0.34, "DD-PBE0": -0.15, "HISS": 0.07, "HSE06, relaxed": 0.31}, {"member": "cell 3, site 156", "note": "Its own metals are InZn.", "r²SCAN": 0.93, "HSE06": 0.71, "DD-PBE0": 0.2, "HISS": 0.45, "HSE06, relaxed": 0.68}, {"member": "cell 3, site 79", "note": "Its own metals are In2.", "r²SCAN": 1.29, "HSE06": 1.13, "DD-PBE0": 0.61, "HISS": 0.85, "HSE06, relaxed": 1.09}, {"member": "cell 4, site 124", "note": "Its own metals are InZn.", "r²SCAN": 1.33, "HSE06": 1.16, "DD-PBE0": 0.66, "HISS": 0.88, "HSE06, relaxed": 1.13}, {"member": "cell 4, site 157", "note": "Its own metals are Zn.", "r²SCAN": 1.36, "HSE06": 1.22, "DD-PBE0": 0.71, "HISS": 0.94, "HSE06, relaxed": 1.18}, {"member": "cell 4, site 93", "note": "Its own metals are Zn2.", "r²SCAN": 0.91, "HSE06": 0.83, "DD-PBE0": 0.29, "HISS": 0.47, "HSE06, relaxed": 0.79}, {"member": "cell 4, site 95", "note": "Its own metals are In.", "r²SCAN": 0.94, "HSE06": 0.79, "DD-PBE0": 0.28, "HISS": 0.51}, {"member": "cell 5, site 109", "note": "Its own metals are Ga.", "r²SCAN": 1.05, "HSE06": 0.83, "HISS": 0.43, "HSE06, relaxed": 0.78}, {"member": "cell 5, site 151", "note": "Its own metals are InGa.", "r²SCAN": 1.28, "HSE06": 1.18, "DD-PBE0": 0.67, "HISS": 0.85, "HSE06, relaxed": 1.15}, {"member": "cell 5, site 92", "note": "Its own metals are In.", "r²SCAN": 1.01, "HSE06": 0.84, "DD-PBE0": 0.31, "HISS": 0.47, "HSE06, relaxed": 0.81}, {"member": "cell 5, site 98", "note": "Its own metals are Ga2.", "r²SCAN": 1.29, "HSE06": 1.19, "DD-PBE0": 0.67, "HISS": 0.9, "HSE06, relaxed": 1.16}, {"member": "cell 6, site 143", "note": "Its own metals are Zn2.", "r²SCAN": 0.94, "HSE06": 0.71, "DD-PBE0": 0.18, "HISS": 0.29, "HSE06, relaxed": 0.65}, {"member": "cell 6, site 159", "note": "Its own metals are Ga.", "r²SCAN": 1.0, "HSE06": 0.86, "DD-PBE0": 0.34, "HISS": 0.5, "HSE06, relaxed": 0.81}, {"member": "cell 6, site 162", "note": "Its own metals are GaZn.", "r²SCAN": 0.74, "DD-PBE0": 0.06, "HISS": 0.21}, {"member": "cell 6, site 94", "note": "Its own metals are Ga.", "r²SCAN": 1.16, "HSE06": 0.95, "DD-PBE0": 0.4, "HISS": 0.55, "HSE06, relaxed": 0.91}, {"member": "cell 7, site 102", "note": "Its own metals are Zn2.", "r²SCAN": 0.62, "HSE06": 0.37, "DD-PBE0": -0.17, "HISS": -0.01}, {"member": "cell 7, site 142", "note": "Its own metals are In.", "r²SCAN": 1.05, "HSE06": 0.84, "DD-PBE0": 0.29, "HISS": 0.43, "HSE06, relaxed": 0.81}, {"member": "cell 7, site 163", "note": "Its own metals are InZn.", "r²SCAN": 1.08, "HSE06": 0.91, "DD-PBE0": 0.37, "HISS": 0.57, "HSE06, relaxed": 0.86}, {"member": "cell 7, site 77", "note": "Its own metals are In2. Its defect led to a lower form of the cell.", "r²SCAN": 0.96, "HSE06": 0.7, "DD-PBE0": 0.11, "HISS": 0.24, "HSE06, relaxed": 0.66}, {"member": "cell 8, site 117", "note": "Its own metals are In2.", "r²SCAN": 0.84, "HSE06": 0.82, "DD-PBE0": 0.32, "HISS": 0.55, "HSE06, relaxed": 0.79}, {"member": "cell 8, site 141", "note": "Its own metals are Ga.", "r²SCAN": 1.57, "HSE06": 1.36, "DD-PBE0": 0.83, "HISS": 1.03, "HSE06, relaxed": 1.32}, {"member": "cell 8, site 75", "note": "Its own metals are In.", "r²SCAN": 0.87, "HSE06": 0.68, "DD-PBE0": 0.17, "HISS": 0.37, "HSE06, relaxed": 0.64}, {"member": "cell 8, site 78", "note": "Its own metals are In2.", "r²SCAN": 1.28, "HSE06": 1.14, "DD-PBE0": 0.65, "HISS": 0.91, "HSE06, relaxed": 1.12}]}, {"quantity": "the energy at charge −1 of the hydroxyl beside trapped electrons, over H⁻'s, in eV", "methods_and_checks": ["Plane-wave PAW DFT, in periodic amorphous cells of about 72 metal atoms that a learned potential quenched and r²SCAN relaxed. r²SCAN found the structures, and the hybrids are single points there. DD-PBE0 has 1/ε∞ of exact exchange, and HISS is a double range-separated hybrid. \"HSE06, relaxed\" is no single point, but has each structure converged again in HSE06. At each charge DFT relaxed starting structures about the site, and for a full shell that stayed there a learned potential proposed more. The lowest form at the site was taken, which needn't be the lowest in the cell. Where hops were searched, it then settled, step by step, into any lower minimum that it reaches with its electrons kept, either over less than 0.2 eV or, if that minimum is no hop away, by a way no higher than its lowest hop. Values are for the settled form unless they say otherwise. H was searched throughout one sphere, of radius 3.5 Å about an O, so its forms lie at different places. At +1 it's a hydroxyl. At −1 it was searched as H⁻ on metal, and separately as a hydroxyl beside two electrons that metals trap within 4.2 Å of the H, and a level takes the lower of those in each method unless it says otherwise. That second search mostly began by drawing two metals together as the O between them made way. It had no learned potential, hops or settling, so how fast its form arises is unknown, and charge 0 wasn't started from it. A formation energy has the Fermi level at the conduction edge, counts O from ½O₂ and H from ½H₂ at rest, and has Kumagai and Oba's correction for a charge's images. A level (q/q′) is the Fermi level at which those charges tie. Levels are counted from the same method's conduction edge in the perfect cell, with its atoms at rest, so a negative one is in the gap and a positive one in the band. A site that has no such form, as one that traps nothing, has no value. From each method's conduction edge, 29 levels lay on average 0.57 eV higher in r²SCAN than in the RPA with G₀W₀'s edge, and 0.40 higher in HSE06 (19 and 14% of G₀W₀'s gap). DD-PBE0's and HISS's differed from the RPA's by 2 and 5% of it (root mean squares), though their gaps are 17% wider. In a larger sample r²SCAN's offset from the RPA was about 60% greater in Ga₂O₃ than in In-rich films, and HSE06's 35% (from seven and eight levels), so both probably understate a fall in levels with Ga. Shallow forms may ionise in a larger cell, and are commonest in films with little Ga. We found no measured thermodynamic level or formation energy of this defect in an amorphous film, so those and their trends with composition are unchecked. r²SCAN and HSE06 make H a shallow donor in crystalline ZnO, In₂O₃ and β-Ga₂O₃, as H or muonium is observed to be, while DD-PBE0 and HISS put its (+1/−1) level 0.3 eV under β-Ga₂O₃'s conduction edge. In dense amorphous InGaZnO₄ each method makes the lowest H⁺ stabler than the lowest H⁻ up to the conduction edge, in all eight cells, and in HSE06 no neutral atom was stable at any of 58 sites, as measured carriers and muons imply. A hydroxyl beside two trapped electrons, which was searched after that check, is stabler than the cell's lowest H⁺ at the edge in one of them in DD-PBE0 and HISS, and in none in r²SCAN or HSE06. With no bar set, H⁻'s filled level there (at the 50 or so sites where it stood out from the valence band) was on average 27% shallower in HSE06 than a measured state that grows with H but may be OH's, and 3 to 6% deeper in HISS and DD-PBE0. Five of hydrogen's harmonic wavenumbers in crystalline ZnO and In₂O₃ were 5.3% from measured ones in r²SCAN (root mean square, with the stretches' anharmonicity taken out), which just misses our bar of 5%. HSE06's gap of amorphous InGaZnO₄ is 21% under measured ones, and DD-PBE0's and HISS's are 8 to 9% over."], "members": [{"member": "cell 1, site 110", "r²SCAN": -0.21, "HSE06": -0.33, "DD-PBE0": -0.29, "HISS": -0.18, "HSE06, relaxed": -0.26}, {"member": "cell 1, site 125", "r²SCAN": -1.06, "HSE06": -1.28, "DD-PBE0": -1.29, "HISS": -1.33}, {"member": "cell 1, site 128", "r²SCAN": -1.32, "HSE06": -1.55, "DD-PBE0": -1.54, "HISS": -1.63, "HSE06, relaxed": -1.53}, {"member": "cell 1, site 167", "HSE06": -0.39, "HISS": -0.05, "HSE06, relaxed": -0.4}, {"member": "cell 2, site 101", "note": "Its trapped form is shallow in r²SCAN.", "r²SCAN": -0.73, "HSE06": -0.88, "DD-PBE0": -0.83, "HISS": -0.76}, {"member": "cell 2, site 117", "r²SCAN": -0.3, "HSE06": -0.43, "DD-PBE0": -0.41, "HISS": -0.37, "HSE06, relaxed": -0.44}, {"member": "cell 2, site 87", "r²SCAN": -0.38, "HSE06": -0.32, "DD-PBE0": -0.21, "HISS": 0.13, "HSE06, relaxed": -0.32}, {"member": "cell 2, site 98", "r²SCAN": -0.77, "HSE06": -0.98, "DD-PBE0": -0.96, "HISS": -0.95, "HSE06, relaxed": -0.99}, {"member": "cell 3, site 140", "HSE06": -0.24, "DD-PBE0": -0.17, "HISS": -0.07, "HSE06, relaxed": -0.23}, {"member": "cell 3, site 144", "r²SCAN": -0.86, "HSE06": -1.08, "DD-PBE0": -1.12, "HISS": -1.13, "HSE06, relaxed": -1.08}, {"member": "cell 3, site 156", "HSE06": -0.66, "DD-PBE0": -0.64, "HSE06, relaxed": -0.68}, {"member": "cell 3, site 79", "r²SCAN": -0.77, "HSE06": -0.98, "DD-PBE0": -0.97, "HISS": -0.97, "HSE06, relaxed": -0.97}, {"member": "cell 4, site 124", "r²SCAN": -1.05, "HSE06": -0.94, "DD-PBE0": -0.84, "HISS": -0.62, "HSE06, relaxed": -0.94}, {"member": "cell 4, site 157", "note": "Its trapped form is shallow in r²SCAN.", "r²SCAN": -0.55, "HSE06": -0.58, "DD-PBE0": -0.58, "HISS": -0.57, "HSE06, relaxed": -0.57}, {"member": "cell 4, site 93", "r²SCAN": -0.84, "HSE06": -0.97, "DD-PBE0": -0.91, "HISS": -0.83, "HSE06, relaxed": -0.97}, {"member": "cell 4, site 95", "note": "Its trapped form is shallow in r²SCAN.", "r²SCAN": -0.5, "HSE06": -0.58, "DD-PBE0": -0.52, "HISS": -0.51, "HSE06, relaxed": -0.58}, {"member": "cell 5, site 109", "r²SCAN": -0.71, "HSE06": -0.76, "DD-PBE0": -0.7, "HSE06, relaxed": -0.73}, {"member": "cell 5, site 151", "r²SCAN": -0.76, "HSE06": -0.87, "DD-PBE0": -0.82, "HISS": -0.69, "HSE06, relaxed": -0.87}, {"member": "cell 5, site 92", "r²SCAN": -0.79, "HSE06": -0.91, "DD-PBE0": -0.93, "HISS": -0.96, "HSE06, relaxed": -0.92}, {"member": "cell 5, site 98", "r²SCAN": -0.89, "HSE06": -1.15, "DD-PBE0": -1.09, "HISS": -1.05, "HSE06, relaxed": -1.17}, {"member": "cell 6, site 143", "r²SCAN": -0.1, "HSE06": -0.06, "DD-PBE0": 0.08, "HISS": 0.38, "HSE06, relaxed": -0.05}, {"member": "cell 6, site 159", "r²SCAN": -0.51, "HSE06": -0.58, "DD-PBE0": -0.47}, {"member": "cell 6, site 162", "r²SCAN": -0.76, "HSE06": -0.86, "DD-PBE0": -0.82, "HISS": -0.74, "HSE06, relaxed": -0.84}, {"member": "cell 6, site 94", "r²SCAN": -0.79, "HSE06": -0.82, "DD-PBE0": -0.78, "HISS": -0.72, "HSE06, relaxed": -0.82}, {"member": "cell 7, site 102"}, {"member": "cell 7, site 142", "r²SCAN": -0.72, "HSE06": -0.72, "DD-PBE0": -0.64, "HSE06, relaxed": -0.73}, {"member": "cell 7, site 163", "r²SCAN": -0.76, "HSE06": -0.71, "DD-PBE0": -0.62, "HISS": -0.45, "HSE06, relaxed": -0.69}, {"member": "cell 7, site 77", "note": "Its defect led to a lower form of the cell. Its trapped form is shallow in r²SCAN.", "r²SCAN": -0.6, "HSE06": -0.73, "DD-PBE0": -0.7, "HISS": -0.7, "HSE06, relaxed": -0.74}, {"member": "cell 8, site 117", "HSE06": -0.62, "DD-PBE0": -0.5, "HISS": -0.37, "HSE06, relaxed": -0.64}, {"member": "cell 8, site 141", "HSE06": -0.05, "DD-PBE0": 0.06, "HSE06, relaxed": -0.05}, {"member": "cell 8, site 75", "r²SCAN": 0.08, "HSE06": 0.11, "DD-PBE0": 0.18, "HISS": 0.31, "HSE06, relaxed": 0.11}, {"member": "cell 8, site 78", "note": "Its trapped form is shallow in r²SCAN.", "r²SCAN": -0.52, "HSE06": -0.57, "DD-PBE0": -0.45, "HISS": -0.35, "HSE06, relaxed": -0.6}]}, {"quantity": "the barrier of the lowest hop found at charge +1 (the proton moves to another O), in eV", "methods_and_checks": ["Plane-wave PAW DFT, in periodic amorphous cells of about 72 metal atoms that a learned potential quenched and r²SCAN relaxed. r²SCAN found the structures, and the hybrids are single points there. DD-PBE0 has 1/ε∞ of exact exchange, and HISS is a double range-separated hybrid. \"HSE06, relaxed\" is no single point, but has each structure converged again in HSE06. At each charge DFT relaxed starting structures about the site, and for a full shell that stayed there a learned potential proposed more. The lowest form at the site was taken, which needn't be the lowest in the cell. Where hops were searched, it then settled, step by step, into any lower minimum that it reaches with its electrons kept, either over less than 0.2 eV or, if that minimum is no hop away, by a way no higher than its lowest hop. Values are for the settled form unless they say otherwise. H was searched throughout one sphere, of radius 3.5 Å about an O, so its forms lie at different places. At +1 it's a hydroxyl. At −1 it was searched as H⁻ on metal, and separately as a hydroxyl beside two electrons that metals trap within 4.2 Å of the H, and a level takes the lower of those in each method unless it says otherwise. That second search mostly began by drawing two metals together as the O between them made way. It had no learned potential, hops or settling, so how fast its form arises is unknown, and charge 0 wasn't started from it. A hop moves an O or H by over 1.5 Å to another site, or changes what an H is bonded to. It keeps any trapped electrons at every minimum and saddle on its way, and in r²SCAN has a barrier back of at least 0.15 eV. Its barrier is r²SCAN's highest saddle over the start, with no zero-point energy or correction for images. Where it has several, those within 0.1 eV of that one were tested too, and some lower ones, as where its prefactor is large. Its rate adds the waiting time over any of them that lengthens the wait by a quarter or more in some method. An untested one may still be the slowest. A rate is along that one way, and counts no time in any minimum but the start. A hop's end may fall further. A single hop may be undone, so these aren't the activation energies of diffusion. A hop is a site's lowest of its sort in r²SCAN, even where the defect would sooner ionise. A site has no value where none of that sort was converged, and may have none where its search suggests a lower one, so those that have one needn't be typical. Nor has it one in a method in which the hop is shallow, with a filled level at its start or a counted saddle over the conduction edge or within 0.3 eV of it. Against the RPA at the same structures, 36 barriers of defects with H were on average 12% lower in r²SCAN, and 7 to 8% in HSE06 and DD-PBE0, while HISS's scattered by 12%. For 24 of bare vacancies, the root mean square difference was 5% in HSE06 and DD-PBE0, 10% in r²SCAN and 14% in HISS. Converged again in cells eight times as large, in r²SCAN at the lower cutoff, 61 barriers moved by 0.10 eV (root mean square; 12% of their mean), and most where the defect rearranges the film widely. Nine more had saddles whose filled level lay over r²SCAN's conduction edge or within 0.3 eV of it, and at least four of those ionised. Even with their electrons kept at the defect, the nine fell by 25% on average (17% in HSE06 at those structures), and two by over 75%. We found no measurement of single hops in a film, or of H⁻'s, so only H⁺'s long-range diffusion was tested. For H⁺ in crystalline In₂O₃, HSE06's diffusivity at 450 °C was 6 times the measured one, within our bar of 30 times, but its activation energy was 44% (0.21 eV) too high, which misses our bar of 25%. In amorphous InGaZnO₄, HSE06's diffusivity (a geometric mean of eight cells) was off from four measured ones by a factor of 12 (from the logarithms' root mean square), within the bar of 30, being about 12 times too low at 100 °C and 19 times too high at 400. Its activation energy was 54% (0.44 eV) over the slope through those four, which misses the bar of 25%, and the other methods' were 46 to 68% over. The search was widened after the first comparison, in which HSE06 had a factor of 14 and 61%. The four are from one study, by way of a later paper's figure, of films rich in H whose ratio we took to be 1:1:1, and don't lie on one line: deuterium's slope up to 200 °C is 0.89 eV, and H's from 300 °C is 1.29. In crystalline ZnO, where we set no bar as measured slopes disagree, HSE06's diffusivity at 300 °C was about 85 times two measured ones, which traps may lower. Models of films' anneals and transistors' drift that were built on like calculations have missed their tests against measurements."], "members": [{"member": "cell 1, site 110", "note": "Its own metals are InGa.", "r²SCAN": 0.69, "HSE06": 0.7, "DD-PBE0": 0.74, "HISS": 0.81, "HSE06, relaxed": 0.7}, {"member": "cell 1, site 125", "note": "Its own metals are In2Zn.", "r²SCAN": 0.66, "HSE06": 0.71, "DD-PBE0": 0.74, "HISS": 0.82, "HSE06, relaxed": 0.71}, {"member": "cell 1, site 128", "note": "Its own metals are Zn3.", "r²SCAN": 0.77, "HSE06, relaxed": 0.61}, {"member": "cell 1, site 167", "note": "Its own metals are In3.", "r²SCAN": 0.63, "HSE06": 0.68, "DD-PBE0": 0.72, "HISS": 0.79, "HSE06, relaxed": 0.67}, {"member": "cell 2, site 101", "note": "Its own metals are InGa.", "r²SCAN": 0.74, "HSE06": 0.69, "DD-PBE0": 0.64, "HISS": 0.58, "HSE06, relaxed": 0.69}, {"member": "cell 2, site 117", "note": "Its own metals are Ga2Zn.", "r²SCAN": 0.6, "HSE06": 0.63, "DD-PBE0": 0.65, "HISS": 0.67, "HSE06, relaxed": 0.62}, {"member": "cell 2, site 87", "note": "Its own metals are In2Zn.", "r²SCAN": 0.4, "HSE06": 0.39, "DD-PBE0": 0.39, "HISS": 0.38, "HSE06, relaxed": 0.38}, {"member": "cell 2, site 98", "note": "Its own metals are In2.", "r²SCAN": 0.85, "HSE06": 0.71, "DD-PBE0": 0.67, "HISS": 0.57, "HSE06, relaxed": 0.7}, {"member": "cell 3, site 140", "note": "Its own metals are InZn.", "HISS": 0.65}, {"member": "cell 3, site 144", "note": "Its own metals are GaZn.", "r²SCAN": 0.34, "HSE06": 0.35, "DD-PBE0": 0.37, "HISS": 0.36, "HSE06, relaxed": 0.35}, {"member": "cell 3, site 156", "note": "Its own metals are InGa.", "r²SCAN": 0.67, "DD-PBE0": 0.62, "HISS": 0.66}, {"member": "cell 3, site 79", "note": "Its own metals are In2Zn.", "r²SCAN": 0.66, "HSE06": 0.72, "DD-PBE0": 0.77, "HISS": 0.87, "HSE06, relaxed": 0.71}, {"member": "cell 4, site 124", "note": "Its own metals are Zn3.", "r²SCAN": 0.87, "HSE06": 0.86, "DD-PBE0": 0.87, "HISS": 0.88, "HSE06, relaxed": 0.86}, {"member": "cell 4, site 157", "note": "Its own metals are InZn2.", "r²SCAN": 0.7, "HSE06": 0.73, "DD-PBE0": 0.78, "HISS": 0.88, "HSE06, relaxed": 0.73}, {"member": "cell 4, site 93", "note": "Its own metals are GaZn.", "r²SCAN": 0.33, "DD-PBE0": 0.28}, {"member": "cell 4, site 95", "note": "Its own metals are InZn2.", "r²SCAN": 0.73, "HSE06": 0.71, "DD-PBE0": 0.74, "HISS": 0.78, "HSE06, relaxed": 0.71}, {"member": "cell 5, site 109", "note": "Its own metals are InGaZn.", "HSE06": 0.57, "DD-PBE0": 0.61, "HISS": 0.68}, {"member": "cell 5, site 92", "note": "Its own metals are InGaZn.", "r²SCAN": 0.36, "HSE06": 0.42, "DD-PBE0": 0.47, "HISS": 0.53, "HSE06, relaxed": 0.42}, {"member": "cell 5, site 98", "note": "Its own metals are InGa.", "r²SCAN": 0.4, "HSE06": 0.4, "DD-PBE0": 0.45, "HISS": 0.52, "HSE06, relaxed": 0.41}, {"member": "cell 6, site 143", "note": "Its own metals are GaZn.", "r²SCAN": 0.6}, {"member": "cell 6, site 159", "note": "Its own metals are In2.", "r²SCAN": 0.44, "HSE06": 0.47, "DD-PBE0": 0.52, "HSE06, relaxed": 0.5}, {"member": "cell 6, site 162", "note": "Its own metals are InZn.", "r²SCAN": 0.92, "HSE06": 1.01, "DD-PBE0": 1.03, "HISS": 1.06, "HSE06, relaxed": 1.01}, {"member": "cell 6, site 94", "note": "Its own metals are In2.", "HSE06": 0.62, "DD-PBE0": 0.66, "HISS": 0.71, "HSE06, relaxed": 0.6}, {"member": "cell 7, site 102", "note": "Its own metals are In2.", "r²SCAN": 0.44, "HISS": 0.47}, {"member": "cell 7, site 142", "note": "Its own metals are GaZn.", "r²SCAN": 0.43, "DD-PBE0": 0.6, "HISS": 0.74}, {"member": "cell 7, site 163", "note": "Its own metals are In2Zn.", "r²SCAN": 0.62, "HSE06": 0.65, "DD-PBE0": 0.68, "HISS": 0.71, "HSE06, relaxed": 0.66}, {"member": "cell 7, site 77", "note": "Its own metals are In2Zn. Its defect led to a lower form of the cell.", "r²SCAN": 1.18, "HSE06": 1.24, "DD-PBE0": 1.2, "HISS": 1.18, "HSE06, relaxed": 1.24}, {"member": "cell 8, site 117", "note": "Its own metals are Zn2.", "r²SCAN": 1.38, "HSE06": 1.4, "DD-PBE0": 1.35, "HISS": 1.35, "HSE06, relaxed": 1.42}, {"member": "cell 8, site 75", "note": "Its own metals are Ga2.", "r²SCAN": 1.57, "HSE06": 1.6, "DD-PBE0": 1.61, "HISS": 1.64, "HSE06, relaxed": 1.6}, {"member": "cell 8, site 78", "note": "Its own metals are InZn2.", "r²SCAN": 0.91, "HSE06": 0.95, "DD-PBE0": 1.0, "HISS": 1.09, "HSE06, relaxed": 0.95}]}, {"quantity": "the barrier of the lowest hop found at charge −1 (H moves among the metals), in eV", "methods_and_checks": ["Plane-wave PAW DFT, in periodic amorphous cells of about 72 metal atoms that a learned potential quenched and r²SCAN relaxed. r²SCAN found the structures, and the hybrids are single points there. DD-PBE0 has 1/ε∞ of exact exchange, and HISS is a double range-separated hybrid. \"HSE06, relaxed\" is no single point, but has each structure converged again in HSE06. At each charge DFT relaxed starting structures about the site, and for a full shell that stayed there a learned potential proposed more. The lowest form at the site was taken, which needn't be the lowest in the cell. Where hops were searched, it then settled, step by step, into any lower minimum that it reaches with its electrons kept, either over less than 0.2 eV or, if that minimum is no hop away, by a way no higher than its lowest hop. Values are for the settled form unless they say otherwise. H was searched throughout one sphere, of radius 3.5 Å about an O, so its forms lie at different places. At +1 it's a hydroxyl. At −1 it was searched as H⁻ on metal, and separately as a hydroxyl beside two electrons that metals trap within 4.2 Å of the H, and a level takes the lower of those in each method unless it says otherwise. That second search mostly began by drawing two metals together as the O between them made way. It had no learned potential, hops or settling, so how fast its form arises is unknown, and charge 0 wasn't started from it. A hop moves an O or H by over 1.5 Å to another site, or changes what an H is bonded to. It keeps any trapped electrons at every minimum and saddle on its way, and in r²SCAN has a barrier back of at least 0.15 eV. Its barrier is r²SCAN's highest saddle over the start, with no zero-point energy or correction for images. Where it has several, those within 0.1 eV of that one were tested too, and some lower ones, as where its prefactor is large. Its rate adds the waiting time over any of them that lengthens the wait by a quarter or more in some method. An untested one may still be the slowest. A rate is along that one way, and counts no time in any minimum but the start. A hop's end may fall further. A single hop may be undone, so these aren't the activation energies of diffusion. A hop is a site's lowest of its sort in r²SCAN, even where the defect would sooner ionise. A site has no value where none of that sort was converged, and may have none where its search suggests a lower one, so those that have one needn't be typical. Nor has it one in a method in which the hop is shallow, with a filled level at its start or a counted saddle over the conduction edge or within 0.3 eV of it. Against the RPA at the same structures, 36 barriers of defects with H were on average 12% lower in r²SCAN, and 7 to 8% in HSE06 and DD-PBE0, while HISS's scattered by 12%. For 24 of bare vacancies, the root mean square difference was 5% in HSE06 and DD-PBE0, 10% in r²SCAN and 14% in HISS. Converged again in cells eight times as large, in r²SCAN at the lower cutoff, 61 barriers moved by 0.10 eV (root mean square; 12% of their mean), and most where the defect rearranges the film widely. Nine more had saddles whose filled level lay over r²SCAN's conduction edge or within 0.3 eV of it, and at least four of those ionised. Even with their electrons kept at the defect, the nine fell by 25% on average (17% in HSE06 at those structures), and two by over 75%. We found no measurement of single hops in a film, or of H⁻'s, so only H⁺'s long-range diffusion was tested. For H⁺ in crystalline In₂O₃, HSE06's diffusivity at 450 °C was 6 times the measured one, within our bar of 30 times, but its activation energy was 44% (0.21 eV) too high, which misses our bar of 25%. In amorphous InGaZnO₄, HSE06's diffusivity (a geometric mean of eight cells) was off from four measured ones by a factor of 12 (from the logarithms' root mean square), within the bar of 30, being about 12 times too low at 100 °C and 19 times too high at 400. Its activation energy was 54% (0.44 eV) over the slope through those four, which misses the bar of 25%, and the other methods' were 46 to 68% over. The search was widened after the first comparison, in which HSE06 had a factor of 14 and 61%. The four are from one study, by way of a later paper's figure, of films rich in H whose ratio we took to be 1:1:1, and don't lie on one line: deuterium's slope up to 200 °C is 0.89 eV, and H's from 300 °C is 1.29. In crystalline ZnO, where we set no bar as measured slopes disagree, HSE06's diffusivity at 300 °C was about 85 times two measured ones, which traps may lower. Models of films' anneals and transistors' drift that were built on like calculations have missed their tests against measurements."], "members": [{"member": "cell 1, site 110", "note": "Its own metals are Zn2.", "r²SCAN": 0.93, "HSE06": 0.87, "DD-PBE0": 0.82, "HISS": 0.83, "HSE06, relaxed": 0.93}, {"member": "cell 1, site 125", "note": "Its own metals are Ga.", "r²SCAN": 1.02, "HSE06": 1.05, "DD-PBE0": 1.04, "HISS": 1.08, "HSE06, relaxed": 1.05}, {"member": "cell 1, site 128", "note": "Its own metals are Zn2.", "r²SCAN": 0.79, "HSE06": 0.55, "DD-PBE0": 0.5, "HISS": 0.37}, {"member": "cell 1, site 167", "note": "Its own metals are Zn2.", "HSE06": 0.83, "DD-PBE0": 0.96, "HISS": 1.17, "HSE06, relaxed": 0.84}, {"member": "cell 2, site 101", "note": "Its own metals are Zn2.", "HSE06": 0.42, "DD-PBE0": 0.42, "HISS": 0.45, "HSE06, relaxed": 0.42}, {"member": "cell 2, site 117", "note": "Its own metals are GaZn.", "r²SCAN": 0.95, "HSE06": 1.0, "DD-PBE0": 0.98, "HISS": 0.98, "HSE06, relaxed": 0.99}, {"member": "cell 2, site 87", "note": "Its own metals are Ga.", "r²SCAN": 0.58, "HSE06": 0.57, "DD-PBE0": 0.57, "HISS": 0.62, "HSE06, relaxed": 0.55}, {"member": "cell 2, site 98", "note": "Its own metals are InZn.", "r²SCAN": 0.39, "HSE06": 0.32, "DD-PBE0": 0.3, "HSE06, relaxed": 0.31}, {"member": "cell 3, site 140", "note": "Its own metals are Zn2.", "HSE06": 0.7, "DD-PBE0": 0.71, "HSE06, relaxed": 0.71}, {"member": "cell 3, site 144", "note": "Its own metals are In. Its H ends on the same metals.", "r²SCAN": 0.55, "HSE06": 0.47, "DD-PBE0": 0.43, "HISS": 0.39, "HSE06, relaxed": 0.47}, {"member": "cell 3, site 156", "note": "Its own metals are InZn.", "r²SCAN": 0.86, "HSE06": 0.85, "DD-PBE0": 0.88, "HISS": 0.87, "HSE06, relaxed": 0.83}, {"member": "cell 3, site 79", "note": "Its own metals are In2.", "HSE06": 0.39, "DD-PBE0": 0.38, "HISS": 0.32, "HSE06, relaxed": 0.4}, {"member": "cell 4, site 124", "note": "Its own metals are InZn.", "r²SCAN": 0.42, "HSE06": 0.41, "DD-PBE0": 0.43, "HISS": 0.47, "HSE06, relaxed": 0.4}, {"member": "cell 4, site 157", "note": "Its own metals are Zn.", "r²SCAN": 0.24, "HSE06": 0.29, "DD-PBE0": 0.31, "HISS": 0.37, "HSE06, relaxed": 0.29}, {"member": "cell 4, site 93", "note": "Its own metals are Zn2.", "r²SCAN": 0.63, "HSE06": 0.69, "DD-PBE0": 0.68, "HSE06, relaxed": 0.69}, {"member": "cell 4, site 95", "note": "Its own metals are In. In r²SCAN it would probably ionise first.", "r²SCAN": 0.79, "HSE06": 0.88, "DD-PBE0": 0.91, "HISS": 0.97, "HSE06, relaxed": 0.88}, {"member": "cell 5, site 109", "note": "Its own metals are Ga.", "HSE06": 1.35, "DD-PBE0": 1.42, "HISS": 1.53, "HSE06, relaxed": 1.36}, {"member": "cell 5, site 151", "note": "Its own metals are InGa.", "r²SCAN": 1.02, "HSE06": 1.01, "DD-PBE0": 1.05, "HISS": 1.11, "HSE06, relaxed": 1.01}, {"member": "cell 5, site 92", "note": "Its own metals are In.", "r²SCAN": 0.58, "HSE06": 0.64, "DD-PBE0": 0.7, "HISS": 0.81, "HSE06, relaxed": 0.63}, {"member": "cell 5, site 98", "note": "Its own metals are Ga2.", "r²SCAN": 0.57, "HSE06": 0.62, "DD-PBE0": 0.64, "HISS": 0.69, "HSE06, relaxed": 0.61}, {"member": "cell 6, site 143", "note": "Its own metals are Zn2.", "r²SCAN": 0.4, "DD-PBE0": 0.5, "HISS": 0.58}, {"member": "cell 6, site 162", "note": "Its own metals are GaZn.", "r²SCAN": 0.85, "HSE06": 0.86, "DD-PBE0": 0.86, "HISS": 0.89, "HSE06, relaxed": 0.87}, {"member": "cell 6, site 94", "note": "Its own metals are Ga.", "r²SCAN": 0.85, "HSE06": 0.91, "DD-PBE0": 0.98, "HISS": 1.06, "HSE06, relaxed": 0.9}, {"member": "cell 7, site 102", "note": "Its own metals are Zn2.", "r²SCAN": 0.47, "HSE06": 0.42, "DD-PBE0": 0.42, "HISS": 0.38}, {"member": "cell 7, site 142", "note": "Its own metals are In.", "r²SCAN": 0.64, "HSE06": 0.78, "DD-PBE0": 0.87, "HISS": 1.03, "HSE06, relaxed": 0.78}, {"member": "cell 7, site 163", "note": "Its own metals are InZn.", "r²SCAN": 0.44, "DD-PBE0": 0.5, "HISS": 0.53}, {"member": "cell 7, site 77", "note": "Its own metals are In2. Its defect led to a lower form of the cell.", "r²SCAN": 1.06, "HSE06": 1.12, "DD-PBE0": 1.15, "HISS": 1.22, "HSE06, relaxed": 1.12}, {"member": "cell 8, site 117", "note": "Its own metals are In2. In r²SCAN it would probably ionise first.", "r²SCAN": 0.97, "HSE06": 0.9, "DD-PBE0": 0.93, "HISS": 1.01, "HSE06, relaxed": 0.87}, {"member": "cell 8, site 141", "note": "Its own metals are Ga.", "r²SCAN": 0.3, "HSE06": 0.35, "DD-PBE0": 0.38, "HISS": 0.42, "HSE06, relaxed": 0.34}, {"member": "cell 8, site 75", "note": "Its own metals are In. In r²SCAN it would probably ionise first.", "r²SCAN": 0.86, "HSE06": 0.86, "DD-PBE0": 0.89, "HISS": 0.97, "HSE06, relaxed": 0.85}, {"member": "cell 8, site 78", "note": "Its own metals are In2.", "r²SCAN": 0.57, "DD-PBE0": 0.52, "HISS": 0.47}]}, {"quantity": "the barrier of the lowest hop found at charge −1 (from H on metal to a hydroxyl), in eV", "methods_and_checks": ["Plane-wave PAW DFT, in periodic amorphous cells of about 72 metal atoms that a learned potential quenched and r²SCAN relaxed. r²SCAN found the structures, and the hybrids are single points there. DD-PBE0 has 1/ε∞ of exact exchange, and HISS is a double range-separated hybrid. \"HSE06, relaxed\" is no single point, but has each structure converged again in HSE06. At each charge DFT relaxed starting structures about the site, and for a full shell that stayed there a learned potential proposed more. The lowest form at the site was taken, which needn't be the lowest in the cell. Where hops were searched, it then settled, step by step, into any lower minimum that it reaches with its electrons kept, either over less than 0.2 eV or, if that minimum is no hop away, by a way no higher than its lowest hop. Values are for the settled form unless they say otherwise. H was searched throughout one sphere, of radius 3.5 Å about an O, so its forms lie at different places. At +1 it's a hydroxyl. At −1 it was searched as H⁻ on metal, and separately as a hydroxyl beside two electrons that metals trap within 4.2 Å of the H, and a level takes the lower of those in each method unless it says otherwise. That second search mostly began by drawing two metals together as the O between them made way. It had no learned potential, hops or settling, so how fast its form arises is unknown, and charge 0 wasn't started from it. A hop moves an O or H by over 1.5 Å to another site, or changes what an H is bonded to. It keeps any trapped electrons at every minimum and saddle on its way, and in r²SCAN has a barrier back of at least 0.15 eV. Its barrier is r²SCAN's highest saddle over the start, with no zero-point energy or correction for images. Where it has several, those within 0.1 eV of that one were tested too, and some lower ones, as where its prefactor is large. Its rate adds the waiting time over any of them that lengthens the wait by a quarter or more in some method. An untested one may still be the slowest. A rate is along that one way, and counts no time in any minimum but the start. A hop's end may fall further. A single hop may be undone, so these aren't the activation energies of diffusion. A hop is a site's lowest of its sort in r²SCAN, even where the defect would sooner ionise. A site has no value where none of that sort was converged, and may have none where its search suggests a lower one, so those that have one needn't be typical. Nor has it one in a method in which the hop is shallow, with a filled level at its start or a counted saddle over the conduction edge or within 0.3 eV of it. Against the RPA at the same structures, 36 barriers of defects with H were on average 12% lower in r²SCAN, and 7 to 8% in HSE06 and DD-PBE0, while HISS's scattered by 12%. For 24 of bare vacancies, the root mean square difference was 5% in HSE06 and DD-PBE0, 10% in r²SCAN and 14% in HISS. Converged again in cells eight times as large, in r²SCAN at the lower cutoff, 61 barriers moved by 0.10 eV (root mean square; 12% of their mean), and most where the defect rearranges the film widely. Nine more had saddles whose filled level lay over r²SCAN's conduction edge or within 0.3 eV of it, and at least four of those ionised. Even with their electrons kept at the defect, the nine fell by 25% on average (17% in HSE06 at those structures), and two by over 75%. We found no measurement of single hops in a film, or of H⁻'s, so only H⁺'s long-range diffusion was tested. For H⁺ in crystalline In₂O₃, HSE06's diffusivity at 450 °C was 6 times the measured one, within our bar of 30 times, but its activation energy was 44% (0.21 eV) too high, which misses our bar of 25%. In amorphous InGaZnO₄, HSE06's diffusivity (a geometric mean of eight cells) was off from four measured ones by a factor of 12 (from the logarithms' root mean square), within the bar of 30, being about 12 times too low at 100 °C and 19 times too high at 400. Its activation energy was 54% (0.44 eV) over the slope through those four, which misses the bar of 25%, and the other methods' were 46 to 68% over. The search was widened after the first comparison, in which HSE06 had a factor of 14 and 61%. The four are from one study, by way of a later paper's figure, of films rich in H whose ratio we took to be 1:1:1, and don't lie on one line: deuterium's slope up to 200 °C is 0.89 eV, and H's from 300 °C is 1.29. In crystalline ZnO, where we set no bar as measured slopes disagree, HSE06's diffusivity at 300 °C was about 85 times two measured ones, which traps may lower. Models of films' anneals and transistors' drift that were built on like calculations have missed their tests against measurements."], "members": [{"member": "cell 1, site 167", "note": "Its own metals are Zn2.", "r²SCAN": 1.61, "HSE06": 1.8, "DD-PBE0": 1.96, "HISS": 2.21, "HSE06, relaxed": 1.8}, {"member": "cell 2, site 87", "note": "Its own metals are Ga.", "r²SCAN": 1.69, "HSE06": 1.77, "DD-PBE0": 1.85, "HISS": 1.97, "HSE06, relaxed": 1.77}, {"member": "cell 3, site 144", "note": "Its own metals are In.", "r²SCAN": 0.45, "HISS": 0.7}, {"member": "cell 3, site 79", "note": "Its own metals are In2.", "r²SCAN": 0.55, "HSE06": 0.47, "DD-PBE0": 0.5, "HISS": 0.53}, {"member": "cell 4, site 124", "note": "Its own metals are InZn.", "r²SCAN": 1.12, "HSE06": 1.08, "DD-PBE0": 1.11, "HISS": 1.15, "HSE06, relaxed": 1.08}, {"member": "cell 4, site 95", "note": "Its own metals are In. In r²SCAN it would probably ionise first.", "r²SCAN": 0.84, "HSE06": 0.87, "DD-PBE0": 0.92, "HISS": 0.99, "HSE06, relaxed": 0.86}, {"member": "cell 5, site 109", "note": "Its own metals are Ga.", "r²SCAN": 0.93, "HSE06": 1.0, "DD-PBE0": 1.02, "HISS": 1.02, "HSE06, relaxed": 1.02}, {"member": "cell 5, site 151", "note": "Its own metals are InGa.", "HSE06": 1.37, "DD-PBE0": 1.4, "HISS": 1.48, "HSE06, relaxed": 1.36}, {"member": "cell 5, site 92", "note": "Its own metals are In.", "r²SCAN": 1.06, "HSE06": 1.03, "DD-PBE0": 1.06, "HISS": 1.1, "HSE06, relaxed": 1.04}, {"member": "cell 5, site 98", "note": "Its own metals are Ga2.", "r²SCAN": 1.54, "HSE06": 1.53, "DD-PBE0": 1.57, "HISS": 1.62, "HSE06, relaxed": 1.54}, {"member": "cell 6, site 143", "note": "Its own metals are Zn2.", "HSE06": 1.51, "DD-PBE0": 1.61, "HISS": 1.8, "HSE06, relaxed": 1.51}, {"member": "cell 6, site 159", "note": "Its own metals are Ga.", "HSE06": 0.78, "DD-PBE0": 0.89, "HISS": 1.06, "HSE06, relaxed": 0.79}, {"member": "cell 6, site 162", "note": "Its own metals are GaZn.", "r²SCAN": 1.71, "HSE06": 1.84, "DD-PBE0": 1.94, "HISS": 2.12, "HSE06, relaxed": 1.83}, {"member": "cell 6, site 94", "note": "Its own metals are Ga.", "HSE06": 1.66, "DD-PBE0": 1.75, "HISS": 1.86, "HSE06, relaxed": 1.64}, {"member": "cell 7, site 142", "note": "Its own metals are In.", "HSE06": 0.99, "DD-PBE0": 1.05, "HISS": 1.22, "HSE06, relaxed": 0.98}, {"member": "cell 7, site 163", "note": "Its own metals are InZn.", "r²SCAN": 0.72, "HSE06": 0.73, "DD-PBE0": 0.83, "HISS": 0.91, "HSE06, relaxed": 0.73}, {"member": "cell 7, site 77", "note": "Its own metals are In2. Its defect led to a lower form of the cell.", "DD-PBE0": 0.55, "HISS": 0.67}, {"member": "cell 8, site 75", "note": "Its own metals are In. In r²SCAN it would probably ionise first.", "r²SCAN": 0.81, "HSE06": 0.77, "DD-PBE0": 0.81, "HISS": 0.89, "HSE06, relaxed": 0.77}]}]}